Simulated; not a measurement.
{"formula": "K2TlMoCl8", "space_group": "P2/m", "property": "band gap", "method": {"name": "HSE06, without phonons or spin–orbit coupling", "program": "dft", "known_error": "In our one test on a magnet of a 4d or 5d metal HSE06's gap was about 2 eV wider than the measured one, and in 44 magnetic insulators of 3d metals it missed by 0.7 eV on average."}, "notes": ["Whether the gap is direct is judged in the zone of the magnetic cell, which is twice as large as the crystal's primitive cell and folds its bands.", "Spin–orbit coupling, which is left out, may narrow this gap.", "In our tests on 202 insulators with thallium, it took 0.15 eV off the gap in the median, and up to 1.0.", "An atomic sphere holds only a third to three quarters of a 4d or 5d ion's spin.", "The remaining notes are on the crystal's structure and ground state.", "r²SCAN+U+rVV10 can choose the wrong magnetic order, or give one to a crystal that really has none."], "caution": "The crystal's structure or ground state is in some doubt; see the notes after the results.", "values": {"band_gap_eV": 1.7, "gap_type": "indirect", "least_direct_gap_eV": 1.75, "band_gap_with_spin_orbit_eV": null, "sizes_of_the_largest_moments_within_atomic_spheres_μB": {"Mo": 2.05}}, "structure": {"cell": {"a": 6.183, "b": 7.894, "c": 7.028, "beta": 90.89}, "sites": [["K", "2i", 0, 0.258, 0], ["Tl", "1g", 0.5, 0, 0.5], ["Mo", "1h", 0.5, 0.5, 0.5], ["Cl", "2m", 0.2988, 0, 0.1927], ["Cl", "2n", 0.3015, 0.5, 0.1976], ["Cl", "4o", 0.2625, 0.2683, 0.6198]], "relaxed_in": "r²SCAN+U+rVV10 (U = 2.7 eV on Mo)", "starting_structure": "a calculated one from the Alexandria database"}, "ground_state": {"method": "r²SCAN+U+rVV10", "program": "dft", "energy_above_hull_meV_per_atom": 63, "band_gap_eV": 1.52, "band_gap_with_spin_orbit_eV": 1.53, "magnetic_order": "antiferromagnetic"}, "notes_on_the_results": {"notes": ["HSE06 with spin–orbit coupling isn't set up here for magnets. The change that the coupling makes in r²SCAN+U+rVV10 would leave a gap of 1.71 eV, but what it does to this partly filled shell there needn't hold in HSE06.", "The remaining notes are on the crystal's structure and ground state.", "The crystal's relaxation moved far from the starting structure.", "The gap in r²SCAN+U+rVV10 may be too narrow, but a U on Mo or W can also open a gap in a crystal that is really a metal."]}, "run_times": {"this_property": ["HSE06 single point with band energies (24 atoms, 12 k-points, bands at 3 k-points, spin-polarised): 53 s on 32 vCPUs (Intel Xeon).", "PBEsol+U single point (24 atoms, 4 k-points, spin-polarised): 11 s on 4 vCPUs (Intel Xeon).", "HSE06 single point (24 atoms, 12 k-points, spin-polarised): 35 s on 32 vCPUs (Intel Xeon).", "Together these used 48 vCPU-minutes."]}}